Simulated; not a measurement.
{"formula": "Bi6GeTe10", "space_group": "R-3m", "property": "orbital make-up of the electronic states", "method": {"name": "r²SCAN+rVV10, with Löwdin's projections of the states", "program": "our DFT code", "known_error": "In our tests on 61 crystals, our DFT code and VASP agreed within 0.05 eV on a centre and 1 point on a share nine times in ten, but another choice of orbitals often changes a share by 10 to 60% of itself, and typically moves a centre by 0.1 eV, or by 0.3 for an early metal's d and 0.7 for a metal's p."}, "notes": ["Our DFT code projects the states on free atoms' orbitals, made orthogonal by Löwdin's method, and our own script averages over energy, so counts and shares are approximate.", "A shell's centre is the mean energy of the middle 80% of its filled states, over all its element's atoms, and its marks are the means around their 10% and 90% points. Its count includes its share of the bonds, so a formally empty shell has one too.", "Energies are from the valence-band top, and states are counted down to −17 eV. A shell may have gaps between its marks, so its centre is a mean and needn't be a level. Weight in a distant band can pull a mark far out, and the centre too.", "The shares of the highest filled and the lowest empty state are means over any states that are degenerate with them. Those within 0.3 eV can differ, since a flatter band nearby can outweigh that state.", "The rest of the states lies in shells that aren't named, such as most elements' outer s, or in no orbital, as between the atoms.", "These states are calculated without spin–orbit coupling, which would split Bi 6p and Te 5p, and could mix or swap the make-up of the band edges.", "The remaining notes are on the crystal's structure and ground state.", "Without spin–orbit coupling, the gap in r²SCAN+rVV10 of a compound of Pb, Bi or Po can be far wider than the real one, as it is in PbTe and Bi₂Te₃.", "With spin–orbit coupling a gap in r²SCAN+rVV10 is usually too narrow, so it needn't be nearer the real one than the gap without."], "values": {"filled_shells": {"Bi 6s": {"electrons_per_atom": 2.0, "centre_eV": -10.9, "lower_mark_eV": -12.9, "upper_mark_eV": -4.8}, "Bi 6p": {"electrons_per_atom": 2.6, "centre_eV": null, "lower_mark_eV": null, "upper_mark_eV": -1.8}, "Ge 4s": {"electrons_per_atom": 1.9, "centre_eV": -7.17, "lower_mark_eV": -10.8, "upper_mark_eV": -0.9}, "Ge 4p": {"electrons_per_atom": 2.1, "centre_eV": null, "lower_mark_eV": null, "upper_mark_eV": -1.6}, "Te 5s": {"electrons_per_atom": 1.9, "centre_eV": -10.84, "lower_mark_eV": -12.6, "upper_mark_eV": -7.5}, "Te 5p": {"electrons_per_atom": 4.3, "centre_eV": -2.35, "lower_mark_eV": -5.1, "upper_mark_eV": -0.7}}, "shares_within_0.3_eV_of_the_valence_band_top_percent": {"Te 5p": 80, "Bi 6s": 6, "Ge 4s": 5, "Bi 6p": 5, "Te 5s": 2, "the rest": 2}, "shares_within_0.3_eV_of_the_conduction_band_bottom_percent": {"Bi 6p": 54, "Te 5p": 18, "Ge 4p": 15, "Te 5s": 8, "Bi 6s": 1, "the rest": 4}, "shares_of_the_highest_filled_state_percent": {"Te 5p": 82, "Bi 6s": 11, "Bi 6p": 1, "Ge 4s": 1, "Te 5s": 1, "the rest": 3}, "shares_of_the_lowest_empty_state_percent": {"Bi 6p": 58, "Te 5s": 21, "Ge 4p": 12, "Te 5p": 5, "Bi 6s": 1, "the rest": 4}}, "structure": {"cell": {"a": 4.37, "c": 104.72}, "sites": [["Bi", "6c", 0, 0, 0.2365], ["Bi", "6c", 0, 0, 0.2979], ["Bi", "6c", 0, 0, 0.4693], ["Ge", "3a", 0, 0, 0], ["Te", "6c", 0, 0, 0.0519], ["Te", "6c", 0, 0, 0.1164], ["Te", "6c", 0, 0, 0.1809], ["Te", "6c", 0, 0, 0.349], ["Te", "6c", 0, 0, 0.4137]], "relaxed_in": "r²SCAN+rVV10", "starting_structure": "a guess, made by putting other elements into another crystal's structure, and relaxing or resizing it with learned potentials"}, "ground_state": {"method": "r²SCAN+rVV10", "program": "our DFT code", "energy_above_hull_meV_per_atom": 7, "magnetic_order": "none"}, "notes_on_the_results": {"notes": ["Part of Bi 6p lies far down, among the s bands, which pull its lower mark down to −9.1 eV, and can pull its centre too, which comes out at −3.63 eV, so neither is given as a value.", "Part of Ge 4p lies far down, among the s bands, which pull its lower mark down to −10.2 eV, and can pull its centre too, which comes out at −3.66 eV, so neither is given as a value."]}, "run_times": {"this_property": ["Our DFT code, r²SCAN+rVV10 single point with density of states (17 atoms, 8×8×8 k-mesh, 15×15×15 k-mesh for the density of states): 3.8 min on 16 vCPUs (AMD EPYC)."]}}